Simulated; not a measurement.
{"material": "amorphous Hf₇₂Si₂₈ oxide", "nominal_atomic_percent": {"Hf": 24.0, "O": 66.67, "Si": 9.33}, "how_its_cells_were_made": "The learned potential PET-MAD-S 1.6 cooled 6 melts of about 100 atoms (starting temperature 4200 to 4500 K) at 93 to 98 K/ps, with its pressure corrected to DFT's, to 45% of their starting temperature, and then to 300 K in a few ps. VASP, in r²SCAN+rVV10 without spin, then relaxed each glass's atoms and volume at 0 K. Springs kept the hot anions from pairing. So fast a quench leaves more disorder than a real glass has, and the composition may really crystallise or unmix.", "cell": "Number 4 of 6. One cell's values scatter about the glass's.", "atoms_in_the_cell": {"Hf": 24, "O": 66, "Si": 9}, "structure": {"method": "A learned potential's quench, last relaxed in r²SCAN+rVV10 by our DFT code.", "cubic_cell_side_angstrom": 11.059, "positions_angstrom": {"Hf": [[2.55, 4.56, 10.57], [5.05, 3.09, 0.81], [0.49, 3.74, 7.45], [2.73, 6.56, 8.03], [0.46, 2.92, 4.13], [9.53, 6.03, 9.05], [6.44, 3.76, 9.06], [6.55, 9.87, 4.67], [7.7, 5.25, 0.56], [9.81, 6.77, 5.77], [2.91, 9.29, 5.92], [1.96, 5.77, 4.87], [7.13, 6.14, 3.83], [5.71, 1.42, 7.1], [9.72, 8.53, 2.89], [8.06, 1.08, 10.07], [2.97, 8.1, 10.76], [5.83, 2.29, 3.97], [9.17, 9.37, 7.59], [5.24, 4.53, 6.21], [7.8, 8.9, 10.61], [6.44, 7.35, 7.31], [10.82, 5.32, 1.76], [11.02, 8.1, 10.99]], "O": [[5.0, 10.83, 7.93], [4.94, 3.17, 7.88], [8.03, 2.63, 4.28], [9.97, 3.53, 2.96], [8.19, 10.37, 9.21], [4.2, 8.26, 7.66], [3.63, 6.27, 9.82], [6.08, 6.53, 5.56], [10.31, 10.97, 7.57], [6.29, 8.64, 8.99], [4.08, 7.46, 1.47], [8.15, 4.66, 9.48], [0.45, 0.82, 5.38], [2.18, 10.13, 4.31], [7.23, 3.51, 2.02], [8.12, 9.87, 3.04], [9.88, 1.77, 10.44], [8.56, 5.15, 5.04], [10.33, 8.58, 6.25], [6.29, 6.18, 1.89], [1.92, 10.5, 7.11], [9.77, 8.29, 9.29], [1.56, 7.69, 9.31], [1.45, 3.92, 5.62], [4.56, 2.35, 2.54], [3.63, 2.96, 10.53], [0.98, 1.88, 7.72], [1.96, 6.18, 0.93], [8.39, 7.01, 7.52], [5.98, 4.39, 4.25], [8.81, 5.91, 2.24], [1.93, 4.74, 8.58], [1.07, 1.34, 3.11], [4.7, 2.53, 5.56], [4.75, 9.58, 5.27], [1.54, 9.09, 0.51], [2.08, 7.47, 6.16], [6.04, 8.11, 3.39], [5.9, 5.55, 7.98], [10.45, 3.95, 9.14], [9.43, 4.04, 0.59], [3.27, 6.26, 3.51], [7.52, 10.85, 0.55], [8.56, 7.61, 4.31], [10.01, 3.18, 5.92], [10.81, 10.03, 3.46], [7.24, 3.54, 6.6], [9.4, 8.97, 0.86], [4.02, 9.54, 10.02], [6.55, 0.71, 5.44], [3.47, 5.42, 6.37], [5.93, 4.66, 10.81], [1.2, 4.51, 3.12], [10.67, 5.71, 7.31], [10.67, 6.12, 10.73], [7.41, 9.21, 6.4], [8.74, 1.31, 2.16], [3.85, 4.72, 1.33], [6.33, 0.43, 2.96], [11.0, 7.34, 1.91], [8.03, 6.89, 10.55], [6.51, 2.23, 10.7], [0.79, 3.71, 0.27], [6.24, 8.64, 0.75], [7.24, 1.8, 8.38], [0.15, 6.49, 4.45]], "Si": [[8.48, 3.6, 5.57], [0.66, 0.46, 7.01], [5.68, 7.7, 1.87], [4.87, 9.42, 8.68], [0.9, 11.04, 3.98], [7.66, 0.08, 2.14], [3.25, 6.06, 1.94], [8.54, 2.82, 2.69], [10.44, 3.27, 10.62]]}}, "density": {"method": "The volume that VASP's r²SCAN+rVV10 gave after the learned potential's quench.", "known_error": "It was 4% from the measured density (root mean square) in 45 oxide glasses and dense films.", "g_per_cm3": 6.87}, "thermal_conductivity": {"method": "Calculated by the harmonic theory of Allen and Feldman, in r²SCAN+rVV10 without spin, by our plane-wave PAW DFT code. That relaxed the cell's atoms again at its volume, to 0.003 eV/Å, and found its force constants by perturbation theory, at 500 eV and Γ. They were interpolated to 4×4×4 wavevectors, with the long-ranged forces of the Born charges. A mode's diffusivity sums its couplings to the others by the heat flux, and we gave that sum's delta function a Gaussian's standard deviation of 1.2 meV, which is four spacings of the lower half of the modes. The modes have Bose–Einstein statistics, and the structure is frozen at every temperature. Anharmonicity, the long free paths of sound waves, any electrons' heat and a film's interfaces are left out.", "known_error": "It usually reads low, and it failed its check on films. For about 55 bulk oxide glasses at room temperature, it gave a median 0.8 of the measured value, and 0.65 to 1.1 for eight in ten. About a quarter of those were measured as diffusivities, which we multiplied by our own heat capacities. For 19 oxide and nitride films the median was 0.8 too, but that range was 0.5 to 1.6, and it predicted the changes between one laboratory's films no better than assuming none. In–Zn and In–Ga–Zn oxides read 0.45 to 0.75, and no oxide of Hf or Zr could be checked. Other temperatures are nearly unchecked, and the cold values can be much lower still, as Si₃N₄'s was at 100 K.", "at_300_k_w_per_m_k": 0.605, "along_x_y_and_z_at_300_k_w_per_m_k": [0.544, 0.592, 0.678], "by_temperature_w_per_m_k": {"100 K": 0.308, "150 K": 0.416, "200 K": 0.498, "250 K": 0.559, "300 K": 0.605, "400 K": 0.665, "500 K": 0.7, "600 K": 0.722}}, "dielectric_response": {"method": "Perturbation theory in r²SCAN+rVV10 by our DFT code, on a shifted 2×2×2 mesh, with the ions' part from the harmonic modes at Γ. One soft mode can dominate that part in a cell.", "known_error": "These weren't themselves checked against measurements. In 356 oxide cells both constants were a median 2% above those of a method in VASP, whose static constant erred by about 25% against measured oxides. That one was 1.6 to 1.8 times too high for five of nine films with much La or Zr, and only 0.4 to 0.6 of the four highest measured constants, those of Nb₂O₅, SrTa₂O₆, LaLuO₃ and a bismuth borate.", "electronic_dielectric_constant": 3.44, "static_dielectric_constant": 11.4, "mean_born_charges_e": {"Hf": 4.64, "O": -2.17, "Si": 3.5}}, "run_times": ["r²SCAN+rVV10 relaxation, perturbation theory with a field and Allen–Feldman sums in our DFT code (99 atoms): 706 s on 16 vCPUs (AMD EPYC)."]}